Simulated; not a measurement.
{"formula": "Ti2VAu", "space_group": "P4/mmm", "property": "altermagnetism and spin splitting", "method": {"name": "r²SCAN", "program": "dft", "known_error": "Its classing of a given order agreed with a second analysis for all 137 antiferromagnets in our tests, so it is as sure as the calculated order and structure."}, "notes": ["The values leave out spin–orbit coupling.", "The remaining notes are on the crystal's structure and ground state.", "r²SCAN can give a metal moments that are too large, or that the real one lacks, and can choose the wrong order."], "structure": {"cell": {"a": 3.203, "c": 6.296}, "sites": [["Ti", "2g", 0, 0, 0.2338], ["V", "1c", 0.5, 0.5, 0], ["Au", "1d", 0.5, 0.5, 0.5]], "relaxed_in": "r²SCAN", "starting_structure": "a calculated one from the Alexandria database"}, "values": {"is_altermagnet": false, "largest_spin_moment_within_a_sphere_μB": 1.53}, "ground_state": {"method": "r²SCAN", "program": "dft", "energy_above_hull_meV_per_atom": 40, "magnetic_order": "antiferromagnetic"}, "notes_on_the_results": {"notes": ["In the calculated order, spins are parallel out to 4.53 Å, and opposed in all of the V–V pairs at 6.30 Å and in none at 6.41 Å. The real crystal's pattern can be another.", "It isn't an altermagnet, since a translation takes one spin's atoms to the other's, which makes the two spins' bands the same at every k-point. None of the orders that were searched is one."]}}